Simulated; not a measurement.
{"formula": "C6H6N2OS2", "space_group": "P2_1", "property": "effective masses", "method": {"name": "r²SCAN+rVV10 without spin–orbit coupling or phonons, as the bare bands' conductivity masses, averaged over each edge's carriers at 300 K", "program": "The DFT code and BoltzTraP2 26.3.1"}, "notes": ["A carrier's mass is the harmonic mean over directions.", "The distance to the next band is the least at one k-point, among the states within 0.1 eV of the edge.", "A density-of-states mass gives the effective density of states at 300 K, and can lie under the conductivity mass where a band isn't parabolic.", "Values are capped at 50 mₑ. A heavier mass is only rough, and the interpolation's noise can make it far too light.", "Coordinates of k are in the reciprocal axes of the conventional cell."], "caution": "Some of these results are doubtful; see the notes after them.", "values": {"electron_mass_mₑ": 14, "electron_masses_by_direction_mₑ": {"along b": 8.8, "at 9° from a": 12, "at 9° from the normal to the ab plane": "over 50"}, "electron_density_of_states_mass_mₑ": 9.5, "effective_density_of_conduction_states_at_300_K_per_cm3": 7.4e+20, "conduction_bottom_at": "zone-boundary point k = (0.5, 0, 0)", "distance_to_the_next_conduction_band_eV": 0.13, "hole_mass_mₑ": 8.4, "hole_masses_by_direction_mₑ": {"along b": 5.0, "along c": 7.4, "normal to the bc plane": 46}, "hole_density_of_states_mass_mₑ": 7.0, "effective_density_of_valence_states_at_300_K_per_cm3": 4.6e+20, "valence_top_at": "near k = (0.18, 0, −0.51)", "distance_to_the_next_valence_band_eV": 0.1}, "structure": {"cell": {"a": 9.008, "b": 4.686, "c": 10.003, "beta": 116.41}, "sites": [["C", "2a", 0.0737, 0, 0.2836], ["C", "2a", 0.1101, 0.9271, 0.4289], ["C", "2a", 0.1596, 0.8737, 0.2111], ["C", "2a", 0.2316, 0.7253, 0.5071], ["C", "2a", 0.2817, 0.6679, 0.2909], ["C", "2a", 0.3164, 0.5957, 0.4372], ["H", "2a", 0.0208, 0.6585, 0.7757], ["H", "2a", 0.0427, 0.03, 0.4824], ["H", "2a", 0.0502, 0.1238, 0.0269], ["H", "2a", 0.2049, 0.9112, 0.0277], ["H", "2a", 0.2608, 0.6709, 0.6213], ["H", "2a", 0.4111, 0.4375, 0.4958], ["O", "2a", 0.3157, 0.9185, 0.8849], ["N", "2a", 0.1185, 0.9423, 0.0652], ["N", "2a", 0.4721, 0.2363, 0.7796], ["S", "2a", 0.3322, 0.2005, 0.826], ["S", "2a", 0.3903, 0.4882, 0.207]], "relaxed_in": "r²SCAN+rVV10", "starting_structure": "a measured one from the Crystallography Open Database"}, "ground_state": {"method": "r²SCAN+rVV10", "program": "dft", "energy_above_hull_meV_per_atom": 271, "magnetic_order": "none"}, "notes_on_the_results": {"notes": ["Electrons, whose edge lies at the zone-boundary point k = (0.5, 0, 0): 8.78 mₑ along b, 12.4 at 9° from a and 55 at 9° from the normal to the ab plane, with a harmonic mean of 14.1. Their density-of-states mass, with all bands and valleys, is 9.53 mₑ. At the edge's own wavevector, the next band lies 0.27 eV higher. Among the states within 0.1 eV of the edge, that vertical distance falls to about 0.13 eV.", "HSE06 puts the valence top at zone-boundary point k = (0, 0, 0.5), so the holes' masses may differ from these.", "The remaining notes are on the crystal's structure and ground state.", "Its volume ends 6% smaller than in the measured structure from which it began. The calculation leaves out thermal and zero-point expansion.", "In our tests on crystals of molecules, so narrow a gap in r²SCAN+rVV10 was typically 25 to 40% narrower than HSE06's, which may itself be too narrow."], "on_the_method": {"known_error": "We have no test on crystals of molecules or on bands as narrow as its electrons' and holes', whose masses depend strongly on the functional, and whose real carriers often hop as small polarons."}}, "run_times": {"this_property": ["r²SCAN+rVV10 single point with band energies, 6 runs (34 atoms, 32 k-points): from 4 s (bands at 1 k-point) to 33 s (bands at 320 k-points) on 16 vCPUs, summing to 1.8 min.", "BoltzTraP2, band interpolation and Boltzmann transport (34 atoms, 4 bands, 208 irreducible k-points): 3 s on 4 vCPUs (AMD EPYC).", "Together these used 28 vCPU-minutes."]}}